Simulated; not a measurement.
{"formula": "Nb2O5", "space_group": "C2", "property": "lattice thermal conductivity", "of": {"temperature_K": 300}, "method": {"name": "harmonic phonons by finite displacements in r²SCAN", "program": "Our DFT code for the forces and phonopy 4.13 for the interpolation, with our own scripts for the force constants and sums", "known_error": "In our tests of r²SCAN, 11 of 136 crystals with a measured structure had an imaginary mode, and in 7 crystals whose lowest mode was at 20i to 73i cm⁻¹, VASP's lay within 9 cm⁻¹ of it."}, "notes": ["Wavevectors q are in the reciprocal axes of the conventional cell.", "The remaining notes are on the crystal's structure and ground state.", "The gap in r²SCAN is typically 20 to 30% too narrow, by our tests."], "caution": "Some of these results are doubtful; see the notes after them.", "structure": {"cell": {"a": 6.089, "b": 5.152, "c": 5.763, "beta": 118.44}, "sites": [["Nb", "4c", 0.1908, 0, 0.7944], ["O", "2a", 0, 0.2421, 0], ["O", "4c", 0.0765, 0.6739, 0.8529], ["O", "4c", 0.1758, 0.0224, 0.4633]], "relaxed_in": "r²SCAN", "starting_structure": "a calculated one from the Materials Project"}, "values": {"conductivity_W_per_m_K": null}, "ground_state": {"method": "r²SCAN", "program": "our DFT code", "energy_above_hull_meV_per_atom": 354, "magnetic_order": "none"}, "notes_on_the_results": {"notes": ["No conductivity was calculated, since the Boltzmann equation needs every phonon to be real.", "There are imaginary modes at 7 of the 9 wavevectors that were calculated. The lowest calculated mode is 149i cm⁻¹ at the zone-boundary point q = (1, 0, 0). It has 76% of its kinetic energy on O and 24% on Nb. O moves furthest. So the crystal would distort at 0 K, unless zero-point motion prevents it. Heat can make such a structure stable, which harmonic phonons can't show.", "The remaining notes are on the crystal's structure and ground state.", "The crystal lies 354 meV per atom above another structure of this formula, a measured one (COD 1528678) in space group C2/c."]}, "run_times": {"this_property": ["Our DFT code, r²SCAN single point, 23 runs (7 atoms, 288 k-points): 8 to 16 s each on 4 vCPUs (AMD EPYC), summing to 4.6 min.", "Our DFT code, r²SCAN single point, 118 runs: from 6 s (14 atoms, 144 k-points) to 21 s (28 atoms, 72 k-points) on 16 vCPUs (AMD EPYC), summing to 23 min.", "Our DFT code, r²SCAN DFPT permittivity and Born charges with their ground state (7 atoms, 192 k-points, further k-points of its own for the field's response): 17 s on 4 vCPUs (Intel Xeon 6975P-C).", "phonopy, phonon spectrum and thermal properties from given force constants (7 atoms): 5 s on 4 vCPUs (Intel Xeon).", "phonopy, phonon density of states from given force constants (7 atoms): 2 s on 4 vCPUs (Intel Xeon).", "Together these used 6.5 vCPU-hours."]}}